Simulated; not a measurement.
{"material": "amorphous HfO₂", "defect": "interstitial Fe", "method": "These results are calculated by density functional theory, in the hybrid HSE06 unless a key names another functional. The film is modelled by 6 periodic cells, with no surface, which were chosen from 12 for a low energy and a wide gap. First the learned potential PET-MAD-S 1.6 quenched them from the melt at about 70 K/ps, with springs to keep hot anions from pairing. r²SCAN then aged each by keeping whichever of over 100 local disturbances lowered it, and r²SCAN+rVV10 relaxed it to zero stress. Plain r²SCAN then relaxed its atoms once more. Each site is a random hollow of a cell. The film only relaxes about the defect, and isn't melted or annealed with it, so an impurity that was there during growth may be bonded otherwise. The search can move the defect by a bond or more, and to another place at each charge. Our plane-wave PAW DFT code relaxed each charge at fixed volume and spin, first in r²SCAN (500 eV) from distorted starts and from the neighbouring charges' structures, and then in HSE06 (450 eV) from the best of those, at Γ. Spin–orbit coupling and zero-point motion are left out. Charged cells have Kumagai and Oba's correction, and vertical levels that of Gake et al., both in our own code, with the film's dielectric constants from perturbation theory in r²SCAN, at Γ in one to three of its cells.", "known_error": "In our tests, mostly on vacancies, H and main-group guests in oxides and nitrides, a site's thermodynamic level in HSE06 moved by 0.05 eV in VASP at the same structures (root mean square), by 0.2 in a cell four times as large, and by 0.2 with 60% more starts, which moved a mean of six sites by 0.1. Most hardly moved, and a few by 1 eV or more. Those starts moved HSE06's vertical levels by 0.4 eV, and formation energies in both HSE06 and r²SCAN by 0.2, apart from two sites in Si₃N₄. Where we compared them, HSE06's gaps of such cells lay from about 1.5 eV under measured ones (SiO₂ and AlN) to about 1 over (Nb₂O₅), so whether a level near an edge is in a real film's gap isn't settled.", "check_against_measurements": "In HSE06, eleven vertical levels in amorphous oxides were 0.9 eV from measured absorption, photoemission and detrapping energies (root mean square), which misses our bar of 0.6, though an absorption also has the attraction that these leave out. The error in a change was 1.2 eV, against 2.1 for predicting none. HSE06's thermodynamic levels in two silicate glasses failed against redox potentials in melts: under 80% of pairs were in order, and changes were worse than predicting none. A melt compensates each charge and these cells don't, and the errors follow the defect's charge, by about 1 eV for each unit.", "definitions": "A level is the Fermi level at which two relaxed charges are equal in energy, whatever barrier lies between them. A vertical level keeps the atoms of its first charge, and has no attraction between electron and hole. Each method's edges are its own highest filled and lowest empty levels of the same cell with nothing added. They can be tail states, and they and the film's own traps can lie on the miscoordinated atoms that a fast quench leaves. U is the level at which a charge gains an electron less that at which it loses one. It is given only at sites where every carrier is on or beside the defect, and the spin on the Fe changes in both steps with no bond between anions made or broken, so its mean needn't be the difference of the mean levels. A carrier counts as spread if under about half of it lies in a sphere of 15 atoms' volume. So small a cell can't hold a shallow, hydrogen-like state. A state with no unpaired electron is spin-restricted. Each method has its own state of each charge, which is the lowest that it found, except that one with a spread carrier has to be 0.7 eV lower to count, and one with a carrier trapped elsewhere 0.5 eV. Charges that weren't tried can be lower, as the film itself can trap further carriers. A bond is any contact within 0.45 Å of the covalent radii's sum that no third atom bridges at over 80°. Formation energies have the Fermi level at the method's own valence edge, and exchange atoms with bcc Fe. They leave out what the glass itself gained, where undoing the defect shows a gain. If the Fe held all the change, its formal valence would be the charge. An atom's spin or share is that in its Voronoi cell.", "charges_tried": ["+4", "+3", "+2", "+1", "0"], "site": "6 of 6", "place_angstrom": [3.54, 2.91, 9.13], "the_host_cells_atoms_by_number_of_bonds_in_r2scan": {"Hf": {"5": 1, "6": 12, "7": 19, "8": 4}, "O": {"2": 3, "3": 42, "4": 25, "5": 2}}, "structure_before_relaxing_made_from_the_r2scan_host": {"lattice_angstrom": [[11.318, 0.218, -0.187], [0.216, 10.967, -0.018], [-0.187, -0.018, 10.689]], "positions_angstrom": {"Hf1": [10.1, 7.27, 6.88], "Hf2": [10.08, 7.34, -0.16], "Hf3": [4.22, 4.71, 1.27], "Hf4": [3.18, 8.56, 7.41], "Hf5": [4.3, 5.72, 5.97], "Hf6": [0.74, 1.91, 9.26], "Hf7": [3.31, 7.65, 10.53], "Hf8": [9.92, 6.94, 3.65], "Hf9": [4.31, 1.42, 3.61], "Hf10": [8.03, 4.73, 6.18], "Hf11": [7.99, 10.23, 10.1], "Hf12": [1.18, 5.61, 9.34], "Hf13": [7.8, 1.91, 4.42], "Hf14": [5.63, 3.45, 8.88], "Hf15": [8.94, 9.8, 5.06], "Hf16": [10.22, 3.78, 3.94], "Hf17": [-0.33, 9.79, 8.67], "Hf18": [8.78, 4.35, 9.51], "Hf19": [6.71, 10.39, 2.45], "Hf20": [6.57, 7.14, 8.35], "Hf21": [2.04, 3.28, 3.38], "Hf22": [1.45, 6.5, 2.17], "Hf23": [1.15, 5.49, 5.66], "Hf24": [7.9, 4.55, 2.11], "Hf25": [3.75, 8.6, 3.21], "Hf26": [6.62, 7.55, 4.53], "Hf27": [10.22, 2.08, 1.03], "Hf28": [1.9, 0.21, 1.03], "Hf29": [3.78, 1.9, 6.77], "Hf30": [4.54, -0.04, 9.56], "Hf31": [0.54, 1.5, 5.99], "Hf32": [6.94, 7.34, 1.05], "Hf33": [6.18, 10.42, 6.59], "Hf34": [1.08, 9.06, 5.13], "Hf35": [10.05, 9.96, 1.89], "Hf36": [8.76, 1.84, 7.6], "O37": [9.69, 5.17, 2.56], "O38": [3.11, 9.21, 5.15], "O39": [9.78, 5.43, 5.28], "O40": [1.72, 8.12, 3.36], "O41": [7.88, 0.41, 6.14], "O42": [3.01, 9.28, 1.21], "O43": [3.91, 9.16, 9.28], "O44": [-0.02, 0.03, 1.91], "O45": [1.46, 3.71, 9.03], "O46": [4.67, 6.93, 7.61], "O47": [5.22, 1.12, 5.49], "O48": [6.82, 5.11, 8.75], "O49": [8.09, 9.11, 1.48], "O50": [5.84, 8.35, 2.53], "O51": [0.67, 3.43, 5.29], "O52": [7.43, 2.56, 8.99], "O53": [6.85, 9.63, 4.55], "O54": [2.89, 4.73, 4.82], "O55": [10.83, 1.2, 7.48], "O56": [6.56, 8.44, 6.69], "O57": [8.64, 3.49, 0.59], "O58": [6.64, 10.46, 8.54], "O59": [4.18, 3.32, 2.84], "O60": [8.41, 6.46, 7.53], "O61": [6.31, 1.42, 3.07], "O62": [10.65, 7.96, 8.67], "O63": [4.65, 7.15, 4.48], "O64": [10.56, 7.67, 1.81], "O65": [8.84, 0.55, 0.82], "O66": [4.28, 10.51, 7.26], "O67": [7.81, 4.04, 4.18], "O68": [8.43, 6.07, 0.42], "O69": [6.09, 5.48, 1.71], "O70": [6.28, 10.68, 0.41], "O71": [13.85, 1.58, 2.38], "O72": [8.97, 2.56, 2.78], "O73": [8.68, 7.77, 5.19], "O74": [9.27, 3.87, 7.57], "O75": [4.69, 10.48, 3.01], "O76": [0.48, 5.53, 3.71], "O77": [0.31, 5.68, 7.47], "O78": [3.1, 5.57, 10.33], "O79": [8.67, 10.98, 3.39], "O80": [-0.68, 5.29, -0.74], "O81": [1.95, 1.55, 7.47], "O82": [4.43, 3.86, 7.11], "O83": [10.03, 2.55, 9.59], "O84": [2.17, 4.61, 1.87], "O85": [4.95, 3.51, 10.67], "O86": [4.87, 1.65, 8.45], "O87": [10.4, 9.15, 3.78], "O88": [9.76, 2.22, 5.3], "O89": [2.78, 1.97, 4.98], "O90": [3.51, 6.84, 1.9], "O91": [2.57, 6.8, 6.28], "O92": [0.65, 10.94, 4.84], "O93": [10.21, 9.42, -0.15], "O94": [1.0, 6.91, 0.3], "O95": [5.38, 7.29, 10.3], "O96": [8.98, 0.03, 8.69], "O97": [7.32, 2.83, 6.29], "O98": [11.37, 7.46, 5.24], "O99": [12.01, 2.19, 11.05], "O100": [2.2, 7.41, 8.86], "O101": [10.13, 9.39, 6.61], "O102": [0.15, 2.76, 2.81], "O103": [7.8, 8.15, 9.74], "O104": [3.03, 0.9, 10.38], "O105": [7.86, 6.76, 3.06], "O106": [1.33, 9.34, 7.2], "O107": [0.72, -0.22, 9.83], "O108": [6.39, 5.84, 5.77], "Fe109": [3.54, 2.91, 9.13]}}, "gap_in_hse06_ev": 5.61, "gap_in_r2scan_ev": 4.49, "levels": [{"charges": "+4/+3", "above_valence_edge_in_hse06_ev": 0.35, "below_conduction_edge_in_hse06_ev": 5.26, "above_valence_edge_in_r2scan_ev": 0.24}, {"charges": "+3/+2", "above_valence_edge_in_hse06_ev": 2.16, "below_conduction_edge_in_hse06_ev": 3.45, "above_valence_edge_in_r2scan_ev": 1.64}, {"charges": "+2/+1", "above_valence_edge_in_hse06_ev": 4.29, "below_conduction_edge_in_hse06_ev": 1.32, "above_valence_edge_in_r2scan_ev": 3.21}, {"charges": "+1/0", "above_valence_edge_in_hse06_ev": 4.87, "below_conduction_edge_in_hse06_ev": 0.74, "above_valence_edge_in_r2scan_ev": 4.12, "notes_on_hse06": ["Here a carrier lies mainly on the film's atoms beyond the defect's first neighbours at charge 0, in a trap that the film has anyway or that the defect made."]}], "vertical_levels": [{"from_charge": "+4", "to_charge": "+3", "above_valence_edge_in_hse06_ev": 1.74, "below_conduction_edge_in_hse06_ev": 3.87}, {"from_charge": "+3", "to_charge": "+2", "above_valence_edge_in_hse06_ev": 3.31, "below_conduction_edge_in_hse06_ev": 2.3}, {"from_charge": "+2", "to_charge": "+3", "above_valence_edge_in_hse06_ev": 0.97, "below_conduction_edge_in_hse06_ev": 4.64}, {"from_charge": "+1", "to_charge": "+2", "above_valence_edge_in_hse06_ev": 2.89, "below_conduction_edge_in_hse06_ev": 2.72}], "u_by_charge_in_hse06_ev": {"+3": 1.81, "+2": 2.13}, "states_in_hse06": [{"charge": "+4", "unpaired_electrons": 4, "carriers": "on or beside the defect", "lowest_of_the_charges_tried_at_fermi_levels": "below 0.35 eV", "formation_energy_in_r2scan_ev": -6.38, "correction_included_in_hse06_ev": 2.15, "bonds_of_the_added_Fe": "O at 1.82, O at 1.84, O at 1.87, O at 1.89, O at 2.02, O at 2.31 Å", "atoms_with_most_spin": [{"atom": "Fe109", "spin": 3.5}, {"atom": "O45", "spin": 0.18, "from_the_added_atom_angstrom": 2.0, "bonds": "Fe at 2.02, Hf at 2.04, Hf at 2.10 Å"}], "other_minima": [{"uncorrected_energy_over_this_in_hse06_ev": -0.2, "unpaired_electrons": 6, "carriers": "some trapped elsewhere in the film"}], "unpaired_electrons_tried_in_either_method": [0, 2, 4, 6], "starts": {"HSE06": 2, "r²SCAN": 23}, "largest_force_ev_per_angstrom": 0.041, "relaxed_positions_of_atoms_that_moved_over_0.15_angstrom": {"Hf3": [4.28, 4.88, 1.5], "Hf5": [4.39, 5.79, 6.16], "Hf6": [0.67, 1.79, 9.07], "Hf12": [1.32, 5.56, 9.43], "Hf14": [5.59, 3.45, 9.1], "Hf18": [8.83, 4.42, 9.37], "Hf22": [1.4, 6.7, 2.26], "Hf23": [1.27, 5.37, 5.77], "Hf24": [8.09, 4.67, 2.05], "Hf28": [1.83, 0.05, 1.0], "Hf29": [3.68, 2.44, 6.65], "Hf30": [4.54, 0.0, 9.4], "Hf31": [0.53, 1.42, 5.86], "O37": [9.94, 5.25, 2.62], "O43": [3.63, 9.32, 9.42], "O45": [1.75, 3.56, 9.35], "O46": [4.73, 7.07, 7.67], "O47": [5.01, 1.27, 5.58], "O48": [6.79, 5.14, 9.07], "O54": [3.03, 4.27, 5.67], "O56": [6.69, 8.52, 6.76], "O57": [8.75, 3.61, 0.49], "O58": [6.63, 10.68, 8.53], "O59": [4.11, 3.54, 3.13], "O60": [8.51, 6.28, 7.65], "O64": [10.7, 7.66, 1.88], "O66": [4.36, 10.3, 7.35], "O68": [8.58, 6.21, 0.52], "O69": [6.23, 5.4, 1.54], "O71": [14.03, 1.7, 2.06], "O76": [1.29, 5.27, 3.64], "O77": [0.4, 5.57, 7.54], "O78": [3.27, 5.61, 10.43], "O81": [1.9, 1.77, 7.36], "O82": [4.78, 4.1, 7.4], "O84": [2.27, 4.11, 1.44], "O85": [4.36, 3.27, 10.86], "O86": [4.61, 1.8, 8.39], "O88": [9.79, 2.13, 5.18], "O89": [2.6, 1.82, 4.83], "O90": [3.45, 6.78, 2.03], "O92": [0.59, 10.82, 4.77], "O95": [5.37, 7.44, 10.33], "O98": [11.41, 7.29, 5.15], "O99": [12.16, 2.24, 10.94], "O101": [10.24, 9.28, 6.54], "O104": [2.96, 1.07, 10.33], "O108": [6.47, 5.91, 5.9], "Fe109": [2.56, 2.73, 11.01]}}, {"charge": "+3", "unpaired_electrons": 5, "carriers": "on or beside the defect", "lowest_of_the_charges_tried_at_fermi_levels": "above 0.35 eV and below 2.16 eV", "formation_energy_in_r2scan_ev": -6.14, "correction_included_in_hse06_ev": 1.44, "bonds_of_the_added_Fe": "O at 1.96, O at 1.97, O at 2.01, O at 2.04, O at 2.11, O at 2.22 Å", "atoms_with_most_spin": [{"atom": "Fe109", "spin": 4.25}, {"atom": "O45", "spin": 0.16, "from_the_added_atom_angstrom": 2.0, "bonds": "Fe at 1.96, Hf at 2.05, Hf at 2.11 Å"}, {"atom": "O104", "spin": 0.14, "from_the_added_atom_angstrom": 2.0, "bonds": "Fe at 1.97, Hf at 2.07, Hf at 2.11, Hf at 2.70 Å"}, {"atom": "O99", "spin": 0.11, "from_the_added_atom_angstrom": 2.0, "bonds": "Fe at 2.01, Hf at 2.05, Hf at 2.14, Hf at 2.20 Å"}], "unpaired_electrons_tried_in_either_method": [1, 3, 5], "starts": {"HSE06": 1, "r²SCAN": 17}, "largest_force_ev_per_angstrom": 0.039, "relaxed_positions_of_atoms_that_moved_over_0.15_angstrom": {"Hf2": [10.23, 7.32, -0.11], "Hf3": [4.32, 4.89, 1.48], "Hf5": [4.37, 5.79, 6.12], "Hf6": [0.64, 1.77, 9.1], "Hf12": [1.29, 5.57, 9.43], "Hf14": [5.58, 3.46, 9.08], "Hf23": [1.22, 5.37, 5.8], "Hf24": [8.08, 4.65, 2.06], "Hf29": [3.67, 2.43, 6.62], "Hf30": [4.5, 0.01, 9.41], "Hf31": [0.53, 1.39, 5.87], "O37": [9.9, 5.23, 2.6], "O43": [3.65, 9.29, 9.39], "O45": [1.71, 3.56, 9.4], "O47": [5.01, 1.28, 5.56], "O48": [6.77, 5.14, 9.04], "O54": [3.0, 4.29, 5.55], "O56": [6.68, 8.53, 6.75], "O57": [8.74, 3.6, 0.5], "O58": [6.61, 10.7, 8.52], "O59": [4.15, 3.55, 3.11], "O60": [8.48, 6.29, 7.65], "O64": [10.73, 7.6, 1.88], "O66": [4.33, 10.31, 7.33], "O68": [8.57, 6.21, 0.49], "O69": [6.24, 5.46, 1.59], "O71": [14.03, 1.83, 1.99], "O76": [1.01, 5.27, 3.74], "O77": [0.36, 5.57, 7.57], "O78": [3.24, 5.6, 10.41], "O81": [1.89, 1.79, 7.37], "O82": [4.7, 4.11, 7.37], "O84": [2.22, 4.4, 1.63], "O85": [4.49, 3.35, 10.84], "O86": [4.6, 1.8, 8.36], "O88": [9.79, 2.13, 5.18], "O89": [2.6, 1.81, 4.81], "O92": [0.6, 10.79, 4.76], "O104": [2.93, 1.02, 10.31], "Fe109": [2.54, 2.81, 11.01]}}, {"charge": "+2", "unpaired_electrons": 4, "carriers": "on or beside the defect", "lowest_of_the_charges_tried_at_fermi_levels": "above 2.16 eV and below 4.29 eV", "formation_energy_in_r2scan_ev": -4.51, "correction_included_in_hse06_ev": 0.77, "bonds_of_the_added_Fe": "O at 2.01, O at 2.04, O at 2.12, O at 2.13, O at 2.27 Å", "atoms_with_most_spin": [{"atom": "Fe109", "spin": 3.7}], "other_minima": [{"uncorrected_energy_over_this_in_hse06_ev": 0.06, "unpaired_electrons": 4}], "unpaired_electrons_tried_in_either_method": [0, 2, 4], "starts": {"HSE06": 2, "r²SCAN": 17}, "largest_force_ev_per_angstrom": 0.026, "relaxed_positions_of_atoms_that_moved_over_0.15_angstrom": {"Hf3": [4.29, 4.83, 1.44], "Hf5": [4.36, 5.8, 6.09], "Hf6": [0.63, 1.82, 9.12], "Hf23": [1.2, 5.39, 5.78], "Hf24": [8.04, 4.64, 2.06], "Hf29": [3.65, 2.43, 6.62], "Hf31": [0.54, 1.4, 5.88], "O37": [9.86, 5.22, 2.58], "O43": [3.68, 9.26, 9.39], "O45": [1.62, 3.64, 9.27], "O47": [5.0, 1.27, 5.57], "O48": [6.79, 5.13, 8.98], "O54": [2.99, 4.32, 5.48], "O56": [6.68, 8.53, 6.75], "O57": [8.73, 3.59, 0.51], "O58": [6.62, 10.7, 8.52], "O59": [4.15, 3.49, 3.07], "O60": [8.46, 6.33, 7.62], "O64": [10.69, 7.61, 1.86], "O66": [4.33, 10.3, 7.33], "O68": [8.53, 6.19, 0.48], "O71": [13.96, 1.76, 2.12], "O76": [0.87, 5.3, 3.75], "O81": [1.9, 1.76, 7.38], "O82": [4.67, 4.12, 7.33], "O84": [2.18, 4.49, 1.73], "O85": [4.66, 3.4, 10.78], "O86": [4.6, 1.79, 8.34], "O89": [2.6, 1.82, 4.85], "O92": [0.59, 10.81, 4.77], "Fe109": [2.6, 2.91, 10.88]}}, {"charge": "+1", "unpaired_electrons": 3, "carriers": "on or beside the defect", "lowest_of_the_charges_tried_at_fermi_levels": "above 4.29 eV and below 4.87 eV", "formation_energy_in_r2scan_ev": -1.29, "correction_included_in_hse06_ev": 0.3, "bonds_of_the_added_Fe": "O at 1.97, O at 1.98, O at 2.08 Å", "atoms_with_most_spin": [{"atom": "Fe109", "spin": 3.05}], "other_minima": [{"uncorrected_energy_over_this_in_hse06_ev": 0.06, "unpaired_electrons": 3}, {"uncorrected_energy_over_this_in_hse06_ev": 0.42, "unpaired_electrons": 5, "carriers": "some trapped elsewhere in the film"}, {"uncorrected_energy_over_this_in_hse06_ev": 0.47, "unpaired_electrons": 5, "carriers": "some trapped elsewhere in the film"}], "unpaired_electrons_tried_in_either_method": [1, 3, 5], "starts": {"HSE06": 5, "r²SCAN": 19}, "largest_force_ev_per_angstrom": 0.04, "relaxed_positions_of_atoms_that_moved_over_0.15_angstrom": {"Hf6": [0.58, 1.85, 9.2], "O45": [1.51, 3.66, 9.24], "O104": [3.14, 0.99, 10.48], "Fe109": [3.12, 3.05, 10.2]}}, {"charge": "0", "unpaired_electrons": 4, "carriers": "some trapped elsewhere in the film", "lowest_of_the_charges_tried_at_fermi_levels": "above 4.87 eV", "formation_energy_in_r2scan_ev": 2.82, "bonds_of_the_added_Fe": "O at 1.95, O at 1.98, O at 2.07 Å", "atoms_with_most_spin": [{"atom": "Fe109", "spin": 3.05}, {"atom": "Hf23", "spin": 0.26, "from_the_added_atom_angstrom": 5.4, "bonds": "O at 2.01, O at 2.06, O at 2.09, O at 2.10, O at 2.12, O at 2.17, O at 2.84 Å"}, {"atom": "Hf5", "spin": 0.16, "from_the_added_atom_angstrom": 5.1, "bonds": "O at 2.06, O at 2.07, O at 2.11, O at 2.12, O at 2.15, O at 2.18 Å"}], "other_minima": [{"uncorrected_energy_over_this_in_hse06_ev": 0.31, "unpaired_electrons": 2}], "unpaired_electrons_tried_in_either_method": [0, 2, 4], "starts": {"HSE06": 2, "r²SCAN": 15}, "largest_force_ev_per_angstrom": 0.035, "relaxed_positions_of_atoms_that_moved_over_0.15_angstrom": {"Hf6": [0.59, 1.82, 9.2], "Hf29": [3.7, 2.19, 6.75], "O38": [3.1, 9.42, 5.0], "O43": [3.75, 9.21, 9.43], "O45": [1.52, 3.61, 9.28], "O47": [5.05, 1.13, 5.59], "O66": [4.33, 10.29, 7.36], "O82": [4.64, 3.95, 7.08], "O91": [2.52, 7.05, 6.14], "O104": [3.14, 0.98, 10.49], "Fe109": [3.15, 3.03, 10.19]}}]}